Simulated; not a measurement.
{"formula": "RuIr3O8", "space_group": "Immm", "property": "electric field gradients and quadrupole couplings", "method": {"name": "r²SCAN", "program": "dft", "known_error": "These runs use the DFT code's usual PAW data, as the ground state did."}, "notes": ["The gradients are for atoms at rest. Vzz is the tensor's principal value of largest size. A coupling is the size of eQVzz/h, for the isotope's tabulated quadrupole moment Q (Stone, IAEA, INDC(NDS)-0833, 2021). A site's number counts its element's sites in the structure's order.", "Spin–orbit coupling is left out, which can move the gradients at and beside Ir. In our tests it moved some heavy elements' by next to nothing, and Bi's in Bi₂Se₃ by over half.", "The gradients are those of the magnetic state, whose order, uneven filling of the orbitals or slight distortion can give a site a gradient or an asymmetry that the structure's symmetry forbids. Where it makes a site's atoms differ, the largest is given. An NQR line leaves out the hyperfine field of that order, which would split it.", "The gradient at Ru depends on how its open d shell is filled, which spin–orbit coupling, left out here, can change. In our tests on four salts of Fe with nearly degenerate d orbitals, the splittings were mostly 1.6 to 3 times too large.", "The remaining notes are on the crystal's structure and ground state.", "Without a U, r²SCAN can turn an insulating oxide or halide with moments into a metal.", "The magnetic orders were compared without spin–orbit coupling, which is strong on Ru, and can change which is lowest.", "r²SCAN can give a metal moments that are too large, or that the real one lacks, and can choose the wrong order."], "caution": "Some of these results are doubtful; see the notes after them.", "values": {"sites": {"Ru": {"Vzz_1e21_V_per_m2": 11.6, "asymmetry": 0.96, "isotope": "101Ru", "quadrupole_coupling_size_MHz": 129, "highest_NQR_line_MHz": 34.4}, "Ir1": {"Vzz_1e21_V_per_m2": -17.5, "asymmetry": 0.42, "Vzz_axis": "along a", "isotope": "191Ir", "quadrupole_coupling_size_MHz": 345, "highest_NQR_line_MHz": 177}, "Ir2": {"Vzz_1e21_V_per_m2": -14.9, "asymmetry": 0.77, "Vzz_axis": "along a", "isotope": "191Ir", "quadrupole_coupling_size_MHz": 295, "highest_NQR_line_MHz": 161}, "O1": {"Vzz_1e21_V_per_m2": -7.49, "asymmetry": 0.12, "isotope": "17O", "quadrupole_coupling_size_MHz": 4.64, "highest_NQR_line_MHz": 1.39}, "O2": {"Vzz_1e21_V_per_m2": -8.7, "asymmetry": 0.2, "isotope": "17O", "quadrupole_coupling_size_MHz": 5.39, "highest_NQR_line_MHz": 1.6}, "O3": {"Vzz_1e21_V_per_m2": -6.58, "asymmetry": 0.61, "isotope": "17O", "quadrupole_coupling_size_MHz": 4.07, "highest_NQR_line_MHz": 1.15}}}, "structure": {"cell": {"a": 6.301, "b": 6.342, "c": 6.346}, "sites": [["Ru", "2a", 0, 0, 0], ["Ir", "2b", 0, 0.5, 0.5], ["Ir", "4f", 0.2509, 0.5, 0], ["O", "4i", 0, 0, 0.3077], ["O", "4j", 0.5, 0, 0.3081], ["O", "8n", 0.2493, 0.1918, 0]], "relaxed_in": "r²SCAN", "starting_structure": "an ordered model of a disordered alloy, made by putting other elements into a structure from the Materials Project or the Crystallography Open Database and relaxing it with the learned potential PET-OMat"}, "ground_state": {"method": "r²SCAN", "program": "dft", "energy_above_hull_meV_per_atom": 0, "magnetic_order": "ferromagnetic"}, "notes_on_the_results": {"notes": ["By Löwdin's projections in the DFT code, Ir1's d orbitals hold 7.02 electrons, and dxy + dx²−y² − (dxz + dyz)/2 − dz² is −0.04, with z along the axis of Vzz; Ir2's d orbitals hold 7.02 electrons, and dxy + dx²−y² − (dxz + dyz)/2 − dz² is −0.01, with z along the axis of Vzz. These counts move charge from anions to cations, so they compare only between sites with like neighbours, and to about 0.03 electron. A positive imbalance makes Vzz more positive, but uneven p orbitals, which aren't counted, often outweigh it.", "The gradient at Ir1 and Ir2 is less sure than the known error says.", "At Ru, O1, O2 and O3, a coarser mesh of k-points may change the gradient by up to a quarter, or by 0.04 × 10²¹ V/m² where it is small.", "Where the asymmetry is near 1, Vzz's sign and axis say little."]}, "run_times": {"this_property": ["r²SCAN single point with electric field gradients (12 atoms, 1,372 k-points, spin-polarised): 76 s on 16 vCPUs (Intel Xeon).", "r²SCAN single point with electric field gradients on a coarser k-mesh as a check (12 atoms, 9×9×9 k-mesh, spin-polarised): 2.6 min on 4 vCPUs (Intel Xeon).", "r²SCAN single point (12 atoms, 768 k-points, spin-polarised): 51 s on 16 vCPUs (AMD EPYC).", "Together these used 44 vCPU-minutes."]}}